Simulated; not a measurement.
{"material": "amorphous SiO₂/largely crystalline HfO₂ with an oxide layer of 75% Lu and 25% Sc", "family": "dipole layers between amorphous silica and largely crystalline hafnia", "design": {"dopant": "Sc", "codopant": "Lu", "share": 75}, "added_cations_1e14_per_cm2": {"Lu": 5.44, "Sc": 1.81}, "method": "Learned potentials made this structure. NEP89 quenched the two films, and PET-MAD relaxed them, and then, with every mass set to 25 u, melted the middle of the stack at 5000 K, held it at 3200 K for 4.5 ps, cooled it to 1400 K in 9 ps and then to 100 K, and relaxed it. r²SCAN at 500 eV (PAW, Γ point, dipole correction) then relaxed it for up to 12 steps, towards 0.12 eV/Å. Atoms tagged 0 stayed where the potentials put them, and those tagged 2 moved as one body. The undoped stacks' and crystalline oxides' values were calculated beforehand in the DFT code, with the same PAW files. A threshold shift is the vacuum step of a blank, which is the same stack with a layer of HfO₂, less this stack's.", "check_against_measurements": "This method missed its check: for six elements, differences between mean shifts were 0.32 V off, where 0.25 was allowed and predicting no change gives 0.44. That supports a large change's direction, and not its size. The other quantities are unchecked. No measured shift was compared for Lu. Measured with Sc alone, in other stacks: −0.05 V for a whole film of its oxide, with fixed charge taken out (Adachi et al., ECS Transactions 11(4), 157, 2007).", "limits": "There is no silicon channel, gate metal or fixed charge, and the layer was put at the interface by hand. The potentials have no explicit long-range electrostatics. PET-MAD's energies favour large dipoles more than r²SCAN's do, so it probably exaggerates differences between layers. The slab's free faces can set its gap. The melt's height is fixed by an assumed volume for each oxide, which the added thickness mostly repeats.", "note": "This is one small glass. Its step scatters from glass to glass by 0.6 to 1.2 V, depending on the layer, so only the mean of many is a prediction. A state's shares are as the DFT code divides it among the atoms, and another division would give other shares.", "zero_of_the_shifts": "The blank only adds HfO₂ to HfO₂, which should shift nothing, yet its vacuum step lies 0.26 ± 0.05 V from that of the stack with no layer, for an unknown cause. So the zero of these shifts is unsure by about that much, and those from the blank were mostly more negative than the measured ones. This layer's mean shift is negative from the blank and positive from the stack with no layer, so the calculation doesn't show which way it moves a threshold.", "threshold_shift_of_all_cells_V": {"mean": -0.256, "standard_error": 0.078, "cells": 124, "mean_from_the_stack_with_no_layer": 0.012}, "r2SCAN": {"vacuum_step_hafnia_less_silica_eV": -1.037, "slab_gap_eV": 4.046, "highest_filled_state_shares": {"Si": 0.01, "O": 0.92, "Hf": 0.02, "Lu": 0.05, "Sc": 0.0}, "lowest_empty_state_shares": {"Si": 0.43, "O": 0.5, "Hf": 0.04, "Lu": 0.02, "Sc": 0.01}, "threshold_shift_V": -1.105, "largest_force_left_eV_per_angstrom": 0.912, "dopants": {"Lu": {"effective_coordination_number": 5.55, "oxygen_bond_angstrom": 2.233, "share_of_its_oxygens_on_Si": 0.61, "share_of_its_oxygens_on_Hf": 0.55}, "Sc": {"effective_coordination_number": 5.19, "oxygen_bond_angstrom": 2.077, "share_of_its_oxygens_on_Si": 0.42, "share_of_its_oxygens_on_Hf": 0.75}}, "Si_O_Si_bridges": 41, "oxygens_on_one_Si": 15, "O_O_bonds": 0}, "structure_from_the_learned_potentials": {"cell_angstrom": [10.5, 10.5, 29.0], "elements": "Si Si O O O Si O Si Si O O Si O O Si O O O O O O Si O O Si Si Si Si O O O Si O O O O Si O Si O O O O O Si O O O Si O O Si O Si O O Si O O O Si O Si O O O O O Si O Si O Hf O Hf O O O O O O O O O Hf Hf Hf Hf O O O O O O O Hf Hf Hf O O O O O Hf Hf O O O O Hf O Hf O O O Hf O Hf Hf O Hf O O Hf O O O O Hf Hf Hf O Hf O O O O O Hf O Hf O O O Lu O Lu O O O O Lu Sc O Lu Lu O O O Sc O O Lu O", "tags": "11010011101110000100101101000010011000100000001101111100010111110011101111111111112121212122211211222122222122221212212212121221212111212111122211111111111111111111", "positions_angstrom": [[6.901, 4.224, 13.271], [5.654, 7.482, 9.68], [6.332, 1.3, 5.326], [1.436, 3.307, 11.623], [5.314, 8.679, 8.534], [4.929, 1.329, 6.18], [4.352, 0.952, 14.779], [8.58, 3.866, 10.634], [1.898, 4.873, 14.228], [9.841, 3.925, 7.053], [5.906, 2.83, 13.459], [9.165, 1.39, 12.107], [0.296, 1.14, 12.086], [1.359, 10.039, 5.573], [8.41, 9.022, 7.52], [3.289, 8.158, 5.753], [5.456, 6.79, 6.549], [4.349, 3.147, 18.396], [3.045, 9.826, 7.766], [9.927, 9.384, 7.091], [4.309, 6.464, 10.141], [8.284, 3.799, 7.515], [3.023, 1.536, 11.963], [3.152, 5.209, 13.248], [10.483, 0.13, 6.218], [0.004, 7.364, 14.128], [7.74, 1.018, 6.1], [6.879, 6.454, 7.244], [4.402, 2.863, 6.26], [0.426, 1.409, 7.088], [8.782, 2.277, 10.826], [3.821, 6.833, 6.532], [3.861, 0.31, 5.49], [3.047, 9.438, 12.22], [7.618, 4.511, 14.673], [8.003, 7.577, 6.915], [0.567, 2.962, 7.479], [3.082, 6.84, 8.01], [1.637, 2.043, 12.723], [7.867, 2.301, 7.087], [8.279, 9.181, 9.112], [9.19, 0.723, 5.347], [6.716, 6.516, 8.863], [3.444, 5.372, 5.906], [4.472, 10.071, 8.539], [1.948, 3.514, 6.905], [8.709, 2.014, 13.462], [4.188, 0.035, 10.055], [2.856, 9.693, 6.135], [9.961, 4.707, 10.711], [5.312, 0.415, 12.423], [3.253, 5.711, 9.144], [5.964, 7.93, 11.16], [5.725, 1.169, 13.802], [8.104, 3.951, 9.107], [0.556, 2.949, 9.097], [3.469, 4.04, 6.855], [1.277, 8.446, 14.291], [7.447, 10.14, 6.882], [0.208, 9.228, 10.318], [4.387, 1.566, 16.342], [1.498, 3.209, 14.043], [0.882, 4.011, 10.323], [0.649, 5.842, 14.029], [3.98, 4.497, 8.36], [5.157, 0.792, 7.713], [1.917, 5.207, 9.867], [6.848, 0.534, 14.683], [3.9, 0.217, 11.634], [7.414, 4.981, 6.819], [9.185, 9.5, 10.377], [9.966, 7.925, 12.704], [7.862, 6.464, 19.518], [2.657, 4.881, 15.695], [7.863, 1.215, 19.514], [4.302, 7.861, 18.111], [9.575, 7.875, 20.02], [6.173, 7.865, 20.0], [2.798, 5.405, 19.371], [0.815, 10.257, 18.03], [3.088, 9.023, 16.354], [7.821, 2.499, 17.838], [2.596, 9.588, 23.665], [8.026, 10.35, 17.915], [2.594, 2.904, 22.14], [0.846, 1.958, 15.803], [6.093, 8.153, 22.145], [9.618, 9.138, 18.399], [4.344, 6.749, 21.659], [6.272, 2.717, 19.919], [9.595, 9.584, 23.67], [7.843, 9.271, 21.853], [2.593, 1.528, 23.612], [0.804, 2.392, 17.946], [0.804, 7.764, 18.068], [4.346, 0.238, 23.237], [4.466, 7.369, 16.079], [9.638, 3.822, 18.144], [2.594, 6.778, 23.615], [0.844, 9.271, 21.85], [0.847, 6.75, 21.658], [6.072, 0.191, 19.721], [0.844, 4.021, 21.847], [6.094, 2.904, 22.14], [7.845, 0.237, 23.238], [2.592, 4.336, 23.666], [7.842, 6.751, 21.659], [0.775, 4.971, 18.0], [4.343, 1.5, 21.656], [7.844, 5.488, 23.238], [0.846, 1.499, 21.654], [9.594, 2.904, 22.139], [8.05, 7.716, 17.967], [6.095, 4.332, 23.669], [2.815, 0.122, 19.5], [4.344, 5.488, 23.241], [7.845, 1.5, 21.655], [2.418, 9.028, 18.273], [0.845, 5.487, 23.238], [9.595, 6.774, 23.613], [0.893, 1.184, 19.561], [4.344, 4.022, 21.852], [2.563, 7.874, 20.026], [9.594, 8.153, 22.144], [9.612, 0.066, 19.871], [4.347, 9.274, 21.848], [9.594, 1.524, 23.608], [9.596, 2.617, 19.896], [2.595, 8.154, 22.143], [4.429, 1.427, 19.53], [0.845, 0.238, 23.236], [9.534, 5.332, 19.729], [4.383, 6.583, 19.655], [5.993, 5.389, 19.337], [6.094, 9.582, 23.674], [6.214, 8.098, 16.142], [9.595, 4.334, 23.667], [2.472, 2.606, 19.998], [6.217, 3.807, 18.03], [4.792, 0.542, 17.527], [0.854, 6.361, 19.5], [6.095, 1.522, 23.607], [7.845, 4.022, 21.85], [6.091, 6.773, 23.615], [7.716, 6.409, 15.985], [4.159, 7.925, 14.198], [0.827, 9.491, 12.387], [1.69, 0.805, 14.004], [9.868, 3.293, 16.117], [7.949, 5.076, 17.713], [9.43, 7.319, 15.312], [4.59, 4.284, 14.85], [2.912, 9.596, 14.479], [5.516, 2.768, 16.198], [6.251, 9.187, 18.124], [8.282, 1.768, 15.596], [7.565, 4.351, 11.796], [5.344, 5.513, 16.418], [2.874, 2.136, 16.495], [2.425, 3.745, 18.163], [8.622, 10.372, 11.582], [9.998, 0.622, 15.771], [4.504, 6.859, 12.429], [5.73, 5.388, 13.282]]}, "structure_after_r2SCAN": {"cell_angstrom": [10.5, 10.5, 29.0], "elements": "Si Si O O O Si O Si Si O O Si O O Si O O O O O O Si O O Si Si Si Si O O O Si O O O O Si O Si O O O O O Si O O O Si O O Si O Si O O Si O O O Si O Si O O O O O Si O Si O Hf O Hf O O O O O O O O O Hf Hf Hf Hf O O O O O O O Hf Hf Hf O O O O O Hf Hf O O O O Hf O Hf O O O Hf O Hf Hf O Hf O O Hf O O O O Hf Hf Hf O Hf O O O O O Hf O Hf O O O Lu O Lu O O O O Lu Sc O Lu Lu O O O Sc O O Lu O", "tags": "11010011101110000100101101000010011000100000001101111100010111110011101111111111112121212122211211222122222122221212212212121221212111212111122211111111111111111111", "positions_angstrom": [[7.312, 3.624, 13.321], [5.681, 7.489, 9.674], [6.332, 1.3, 5.326], [1.499, 3.2, 11.586], [5.314, 8.679, 8.534], [4.929, 1.329, 6.18], [4.748, 0.393, 14.769], [8.656, 3.838, 10.59], [2.372, 4.82, 13.876], [9.841, 3.925, 7.053], [6.05, 2.424, 13.433], [9.235, 1.427, 12.02], [0.308, 1.179, 12.307], [1.359, 10.039, 5.573], [8.41, 9.022, 7.52], [3.289, 8.158, 5.753], [5.456, 6.79, 6.549], [4.797, 2.593, 18.322], [3.045, 9.826, 7.766], [9.927, 9.384, 7.091], [4.368, 6.453, 10.142], [8.284, 3.799, 7.515], [3.202, 1.504, 11.904], [3.612, 4.786, 12.852], [10.483, 0.13, 6.218], [0.25, 7.145, 13.914], [7.74, 1.018, 6.1], [6.879, 6.454, 7.244], [4.402, 2.863, 6.26], [0.426, 1.409, 7.088], [8.983, 2.246, 10.687], [3.821, 6.833, 6.532], [3.861, 0.31, 5.49], [3.089, 9.366, 12.164], [7.851, 3.894, 14.876], [8.003, 7.577, 6.915], [0.567, 2.962, 7.479], [3.082, 6.84, 8.01], [1.854, 1.992, 12.713], [7.867, 2.301, 7.087], [8.279, 9.181, 9.112], [9.19, 0.723, 5.347], [6.716, 6.516, 8.863], [3.444, 5.372, 5.906], [4.472, 10.071, 8.539], [1.948, 3.514, 6.905], [8.585, 2.234, 13.227], [4.218, 0.026, 10.035], [2.856, 9.693, 6.135], [10.023, 4.686, 10.737], [5.454, 0.102, 12.33], [3.283, 5.722, 9.159], [6.162, 7.818, 11.138], [6.008, 0.747, 13.703], [8.104, 3.951, 9.107], [0.556, 2.949, 9.097], [3.469, 4.04, 6.855], [1.428, 8.298, 14.222], [7.447, 10.14, 6.882], [0.234, 9.4, 10.328], [4.748, 1.133, 16.28], [1.902, 3.165, 14.002], [0.936, 3.986, 10.328], [1.119, 5.76, 13.619], [3.98, 4.497, 8.36], [5.157, 0.792, 7.713], [1.954, 5.193, 9.877], [7.331, 0.249, 14.371], [3.981, 0.113, 11.618], [7.414, 4.981, 6.819], [9.2, 9.535, 10.366], [10.149, 7.829, 12.576], [8.305, 6.023, 19.395], [3.225, 5.179, 15.281], [8.275, 0.754, 19.38], [4.67, 7.438, 17.975], [9.986, 7.428, 19.895], [6.618, 7.419, 19.836], [3.281, 4.947, 19.319], [1.211, 9.829, 17.855], [3.337, 8.453, 16.187], [8.275, 2.094, 17.76], [3.048, 9.113, 23.546], [8.45, 9.893, 17.78], [3.045, 2.429, 22.021], [1.184, 1.747, 15.673], [6.545, 7.678, 22.026], [10.037, 8.682, 18.276], [4.796, 6.274, 21.54], [6.71, 2.218, 19.839], [10.047, 9.109, 23.551], [8.295, 8.796, 21.734], [3.045, 1.053, 23.493], [1.27, 1.944, 17.781], [1.245, 7.328, 17.973], [4.798, -0.237, 23.118], [4.611, 6.832, 15.948], [10.076, 3.443, 18.081], [3.046, 6.303, 23.496], [1.296, 8.796, 21.731], [1.299, 6.275, 21.54], [6.485, -0.293, 19.484], [1.296, 3.546, 21.728], [6.546, 2.43, 22.021], [8.297, -0.238, 23.119], [3.044, 3.861, 23.547], [8.294, 6.276, 21.54], [1.291, 4.515, 17.917], [4.795, 1.025, 21.537], [8.296, 5.013, 23.12], [1.298, 1.024, 21.535], [10.046, 2.428, 22.02], [8.472, 7.265, 17.798], [6.547, 3.857, 23.55], [3.158, -0.339, 19.469], [4.796, 5.013, 23.122], [8.297, 1.024, 21.536], [2.833, 8.612, 18.161], [1.297, 5.012, 23.118], [10.046, 6.3, 23.494], [1.282, 0.729, 19.43], [4.796, 3.547, 21.733], [3.005, 7.424, 19.905], [10.046, 7.678, 22.025], [10.033, -0.395, 19.746], [4.799, 8.799, 21.729], [10.046, 1.048, 23.489], [10.064, 2.161, 19.776], [3.047, 7.679, 22.024], [4.839, 0.904, 19.445], [1.297, -0.237, 23.117], [10.012, 4.906, 19.616], [4.849, 6.149, 19.524], [6.442, 4.912, 19.355], [6.545, 9.107, 23.555], [6.479, 7.446, 15.979], [10.047, 3.859, 23.548], [2.872, 2.154, 19.901], [6.607, 3.383, 17.982], [4.851, 0.014, 17.437], [1.342, 5.924, 19.395], [6.547, 1.047, 23.488], [8.297, 3.547, 21.731], [6.543, 6.298, 23.496], [8.021, 5.907, 15.841], [4.4, 7.5, 14.031], [0.906, 9.51, 12.449], [1.997, 0.7, 13.924], [10.25, 3.098, 16.032], [8.351, 4.658, 17.684], [9.711, 6.847, 15.081], [4.917, 3.748, 14.926], [3.226, 9.17, 14.329], [6.058, 2.138, 16.169], [6.688, 8.649, 17.894], [8.505, 1.644, 15.538], [7.624, 4.195, 11.779], [5.581, 4.902, 16.615], [3.44, 2.147, 16.181], [2.901, 3.27, 18.207], [8.632, 10.427, 11.57], [10.269, 0.523, 15.445], [5.097, 6.376, 12.415], [6.189, 4.963, 13.586]]}, "run_times": ["melt and quench of 2 cells with the learned potential PET-MAD, 64 runs (164 atoms): 2,024 to 5,140 s each on 4 vCPUs (AMD EPYC, Intel Xeon).", "r²SCAN relaxation, 128 runs (164 atoms): 130 to 1,020 s each on 16 vCPUs (AMD EPYC, Intel Xeon).", "HSE06 single point, 4 runs (164 atoms): 425 to 596 s each on 16 vCPUs (AMD EPYC)."]}